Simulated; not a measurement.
{"formula": "CaRu2Ga3", "space_group": "Cmcm", "property": "optical response and colour of a metal", "method": {"name": "r²SCAN", "program": "dft", "known_error": "In our tests on 21 metals, its reflectance near 633 nm missed the measured one by 4 percentage points in the median, but by 19 to 28 in copper, TiN and AuAl₂, and in an earlier test by 38 in VN."}, "notes": ["The spectrum is that of independent particles, without local fields or spin–orbit coupling. The free electrons' damping isn't calculated, but taken as 0.1 eV. The transitions between bands are smeared by 0.1 eV, and their lifetimes, which would smooth peaks and dips, are left out.", "A reflectance is a flat surface's at normal incidence, and the colour is that of its mirror reflection in daylight. They and ε are means over polarisations. The film is free-standing and has that mean ε, and the sunlight is AM1.5G. The sphere is far smaller than the wavelength, and a value for a range is a mean over photon energy.", "The lowest plasmon is taken as the first energy at which ε₁ rises through zero with an ε₂ under 2, or under 5 if that zero is sharp. The strongest peak of energy loss can lie far higher. Over 8 eV ε₁ often grazes zero, so the plasmon can be many eV wide, and another zero could have counted. Its energy hasn't been tested against measurement."], "values": {"unscreened_plasma_energy_of_free_electrons_eV": 3.74, "least_unscreened_plasma_energy_over_polarisations_eV": 2.77, "polarisation_of_plasmon_and_onset": "along b", "lowest_plasmon_eV": 14.46, "interband_onset_eV": null, "reflectance_percent": {"450 nm": 35, "550 nm": 49, "633 nm": 58, "650 nm": 59}, "permittivity_at_633_nm": {"ε1": -5.9, "ε2": 11}, "interband_ε2": {"0.5 eV": 82, "0.75 eV": 46, "1 eV": 28, "1.25 eV": 21, "1.5 eV": 18, "2 eV": 10, "3 eV": 6.4, "5 eV": 7.5}, "plasmonic_quality_−ε1/ε2_at_633_nm": 0.55, "colour_CIELAB": {"L*": 76, "a*": 3, "b*": 15, "C*": 15}, "sunlight_absorbed_by_an_opaque_piece_percent": 41, "daylight_through_a_10_nm_film_percent": 43, "width_of_hyperbolic_range_eV": 0.0, "absorption_of_a_small_sphere_in_water_um2_per_um3": {"400 to 700 nm": 28, "700 to 1350 nm": 6.4}, "mean_interband_ε2_from_800_to_2500_nm": 35}, "structure": {"cell": {"a": 9.64, "b": 7.759, "c": 5.788}, "sites": [["Ca", "4c", 0, 0.1484, 0.25], ["Ru", "8e", 0.2916, 0, 0], ["Ga", "4c", 0, 0.5349, 0.25], ["Ga", "8g", 0.1938, 0.773, 0.25]], "relaxed_in": "r²SCAN", "starting_structure": "a calculated one from the Open Quantum Materials Database"}, "ground_state": {"method": "r²SCAN", "program": "dft", "energy_above_hull_meV_per_atom": 21, "magnetic_order": "none"}, "notes_on_the_results": {"notes": ["The free electrons' plasma energy is 3.74 eV (2.8 along a, 4.2 along b and 4.1 along c). The plasmon is given for light polarised along b, where the crystal conducts best. That polarisation's ε₁ first rises through zero at 3.36 eV, but with an ε₂ of 5.8 that is too damped to count as a plasmon. The lowest zero that is sharp, or has little loss, is the plasmon at 14.46 eV.", "Up to 8 eV, the mean ε₂ of the transitions between bands has a local peak of 8.7 at 4.7 eV. For light polarised along b, the ε₂ of the transitions between bands is already over 1 at 0.3 eV, the lowest energy that is looked at, so no onset is given. A clear window, in which it stays under 1 just above the plasmon, is looked for only where the plasmon lies under 5 eV.", "At 633 nm, depending on the polarisation, it reflects 58% along a, 61% along b and 54% along c, a contrast of 8 points by the unrounded values.", "The absorption of a small sphere of it in water has no strong, clear peak between 0.5 and 5 eV. The sphere's plasmon needs ε₁ near −3.5 and a small ε₂.", "From 6.18 eV to 7.16 eV, ε₁ is negative for one polarisation and positive for another, and that is the widest of several such stretches. But to count as hyperbolic it has to be larger in size than ε₂ in both, and no such range is 0.05 eV wide. Within that stretch it comes nearest at 6.56 eV, where ε is 1.2 + 7.3i along a, 1.2 + 6.1i along b and −2.1 + 9.0i along c."]}, "run_times": {"this_property": ["r²SCAN single point with independent-particle optics (12 atoms, 288 k-points, 144-point k-mesh for the optics, 177 bands, k·p interpolation between the k-points): 2.3 min on 4 vCPUs (AMD EPYC)."]}}